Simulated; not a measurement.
{"formula": "ZnAs2O4", "space_group": "P2_1/c", "property": "point defect", "of": {"defect": "interstitial Zn"}, "method": {"name": "HSE06 supercell at one k-point, with the atoms held where r²SCAN+rVV10 left them after a search in PBEsol, and corrected for its size", "program": "VASP 6.6.1, with our DFT code for the band gap and the permittivities, and pydefect 0.10.1 for the correction", "known_error": "This sort of defect wasn't checked systematically, but donors' levels deeper than 0.1 eV were 0.3 eV from measured ones on average, and anion vacancies' 0.5 eV."}, "notes": ["Charges from +2 to 0 were calculated, in a supercell of 112 atoms whose images lie 10.0 Å apart. There, at one mean-value k-point, away from Γ, VASP relaxed seven defect structures with PBEsol, and then, with r²SCAN+rVV10, the best at each charge that the defect held. A relaxation stops, often at its first step in the second functional, once it is predicted to gain under 4 meV more in the first or 8 meV in the second, and that gain is counted. One that runs out of steps may have up to 50 meV left. The size correction (after Kumagai and Oba) uses a static permittivity of 6.7 to 9.8 by axis.", "Only its likeliest places were calculated, so a lower one may have been missed. Only the nearest neighbours are listed, so longer bonds may be left out.", "The remaining notes are on the crystal's structure and ground state.", "The gap in r²SCAN+rVV10 is typically 20 to 30% too narrow, by our tests."], "caution": "Some of these results are doubtful; see the notes after them.", "values": {"host_band_gap_eV": 4.84, "stable_charges": [2, 0], "further_charges_may_be_stable": true, "transition_levels": [{"charges": "+2/0", "above_valence_band_eV": 2.9, "below_conduction_band_eV": 1.94}]}, "structure": {"cell": {"a": 4.531, "b": 4.989, "c": 17.469, "beta": 91.07}, "sites": [["Zn", "4e", 0.2452, 0.0122, 0.2487], ["As", "4e", 0.0094, 0.7267, 0.0906], ["As", "4e", 0.4926, 0.7175, 0.9068], ["O", "4e", 0.0093, 0.2346, 0.8091], ["O", "4e", 0.1097, 0.6204, 0.9117], ["O", "4e", 0.3915, 0.6295, 0.0836], ["O", "4e", 0.496, 0.2372, 0.6936]], "relaxed_in": "r²SCAN+rVV10", "starting_structure": "a measured one from the Crystallography Open Database"}, "ground_state": {"method": "r²SCAN+rVV10", "program": "our DFT code", "energy_above_hull_meV_per_atom": 0, "magnetic_order": "none"}, "notes_on_the_results": {"notes": ["VASP then ran HSE06 on three of the defect's structures and on the perfect cell, with the atoms held. Those are the states that were stable in r²SCAN or might become so, and the hybrid hasn't tested any other charge. The valence-band top is the perfect cell's highest level, moved by r²SCAN's step from its k-point to the true top, and the gap of 4.8 eV is HSE06's by our DFT code.", "As the Fermi level rises through the gap, the defect's charge goes from +2 to 0. (+2/0) lies 2.90 eV above the valence-band top and 1.94 eV below the conduction-band bottom. It takes more than one electron at once (negative U), and there the charge +1 lies 0.68 eV higher. No negative state was found to be stable in the gap.", "Counting from the valence-band top, the study from r²SCAN+rVV10's energies, in the same gap, has (+2/0) at 2.76 eV.", "At a charge of +2, it has 4 O at 1.93 to 1.96 Å. At a charge of 0, it has 3 O at 1.95 to 2.17 Å and 2 Zn at 2.34 to 2.38 Å, and one O atom has moved 1.3 Å away from it.", "No run was made at a negative charge, since the search stops where PBEsol shows no level of the defect's own for more electrons, so such a state isn't ruled out.", "HSE06 often makes so wide a gap too narrow, by a few tenths of an eV or, in the widest, by over 2 eV, so levels may lie further from one edge or both than is given, and one just inside the true gap may be missed.", "The remaining notes are on the crystal's structure and ground state.", "An estimate puts this formula's other structure higher. It rests on a stored DFT result in our DFT code's r²SCAN+D4, shifted by a fit to the scale of our DFT code's r²SCAN+rVV10. Only the shift depends on a structure that a learned potential relaxed."]}, "run_times": {"this_property": ["Our DFT code, r²SCAN single point, 2 runs (28 atoms): 12 s (24 k-points) and 58 s (96 k-points) on 4 vCPUs (Intel Xeon).", "Our DFT code, r²SCAN single point with band energies, 4 runs (28 atoms): from 17 s (50 k-points, bands at 4 k-points) to 98 s (24 k-points, bands at 32 k-points) on 4 vCPUs, summing to 4.3 min.", "Our DFT code, HSE06 single point with band energies (28 atoms, 18 k-points, bands at 2 k-points): 3.2 min on 16 vCPUs (Intel Xeon Platinum 8124M).", "Our DFT code, r²SCAN DFPT Γ-point phonons, permittivity and Born charges with their ground state (28 atoms, 24 k-points, further k-points of its own for the field's response): 3.6 min on 4 vCPUs (AMD EPYC).", "pydefect, finite-size charge corrections, 9 runs: 2 to 4 s each on 4 vCPUs (AMD EPYC), summing to 30 s.", "Its runs, timed or not, include those on the perfect crystal, and the semilocal search for the defect's structures."]}}